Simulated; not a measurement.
{"formula": "Ag3HfF9", "space_group": "Cc", "property": "effective masses", "method": {"name": "r²SCAN without spin–orbit coupling or phonons, as the bare bands' conductivity masses, averaged over each edge's carriers at 300 K", "program": "The DFT code and BoltzTraP2 26.3.1"}, "notes": ["A carrier's mass is the harmonic mean over directions.", "The distance to the next band is the least at one k-point, among the states within 0.1 eV of the edge.", "The moments are held in their order, which a real crystal may have lost at 300 K. Another order, even of nearly the same energy, can halve or double a heavy mass.", "Values are capped at 50 mₑ. A heavier mass is only rough, and the interpolation's noise can make it far too light.", "Coordinates of k are in the reciprocal axes of the conventional cell.", "The remaining notes are on the crystal's structure and ground state.", "r²SCAN can choose the wrong magnetic order, or give one to a crystal that really has none."], "caution": "Some of these results are doubtful; see the notes after them.", "values": {"electron_mass_mₑ": 24, "electron_masses_by_direction_mₑ": {"along b": 11, "at 8° from [101]": 44, "at 5° from [10−1]": "over 50"}, "electron_density_of_states_mass_mₑ": 12, "effective_density_of_conduction_states_at_300_K_per_cm3": 1.1e+21, "conduction_bottom_at": "zone-boundary point k = (0, 0, 0.5)", "distance_to_the_next_conduction_band_of_its_spin_eV": 0.32, "hole_mass_mₑ": 12, "hole_masses_by_direction_mₑ": {"along b": 5.8, "at 8° from a": 20, "at 8° from the normal to the ab plane": "over 50"}, "hole_density_of_states_mass_mₑ": 9.9, "effective_density_of_valence_states_at_300_K_per_cm3": 7.8e+20, "valence_top_at": "zone-boundary point k = (0.5, 0.5, −0.5)", "distance_to_the_next_valence_band_of_its_spin_eV": 0.03}, "structure": {"cell": {"a": 13.188, "b": 5.406, "c": 10.708, "beta": 109.9}, "sites": [["Ag", "4a", 0, 0.0096, 0], ["Ag", "4a", 0.0125, 0.4946, 0.263], ["Ag", "4a", 0.3043, -0.0379, 0.9029], ["Hf", "4a", 0.2233, 0.5031, 0.113], ["F", "4a", 0.0775, 0.6685, 0.1334], ["F", "4a", 0.1064, 0.3201, -0.058], ["F", "4a", 0.1809, 0.2293, 0.46], ["F", "4a", 0.2639, 0.1873, 0.7164], ["F", "4a", 0.154, 0.2414, 0.1895], ["F", "4a", 0.354, 0.3709, 0.2633], ["F", "4a", 0.4126, 0.1796, 0.5902], ["F", "4a", 0.3137, 0.3758, 0.011], ["F", "4a", 0.4434, 0.1555, 0.8915]], "relaxed_in": "r²SCAN", "starting_structure": "a calculated one from the Alexandria database"}, "ground_state": {"method": "r²SCAN", "program": "dft", "energy_above_hull_meV_per_atom": 56, "magnetic_order": "antiferromagnetic"}, "notes_on_the_results": {"notes": ["Electrons, whose edge lies at the zone-boundary point k = (0, 0, 0.5): 11.3 mₑ along b, 43.7 at 8° from [101] and 74 at 5° from [10−1], with a harmonic mean of 24.0. Their density-of-states mass, with all bands and valleys, is 12.3 mₑ. At the edge's own wavevector, the next band of its spin lies 0.40 eV higher. Among the states within 0.1 eV of the edge, that vertical distance falls to about 0.32 eV.", "Holes, whose edge lies at the zone-boundary point k = (0.5, 0.5, −0.5): 5.76 mₑ along b, 19.9 at 8° from a and 54 at 8° from the normal to the ab plane, with a harmonic mean of 12.4. Their density-of-states mass, with all bands and valleys, is 9.87 mₑ. At the edge's own wavevector, the next band of its spin lies 0.22 eV lower. Among the states within 0.1 eV of the edge, that vertical distance falls to about 0.03 eV.", "HSE06 puts the valence top at zone-boundary point k = (0, 0, 0.5), so the holes' masses may differ from these.", "The gap of these bands, 0.47 eV, is well under HSE06's, 1.24, so their edges may be other states than the real ones, or have other shapes.", "The remaining notes are on the crystal's structure and ground state.", "The crystal's relaxation moved far from the starting structure.", "Against the structure on which the magnetic orders were first compared, the lowest one's relaxation strains the crystal by up to 1.2% and shifts atoms by up to 0.13 Å.", "Without a U, the gap in r²SCAN of a compound with moments on an open d shell can be several times too narrow."], "on_the_method": {"known_error": "We have no test on magnets or on bands as narrow as its electrons' and holes', whose masses depend strongly on the functional, and whose real carriers often hop as small polarons."}}, "run_times": {"this_property": ["r²SCAN single point with band energies, 6 runs (26 atoms, 120 k-points, spin-polarised): from 1.9 min (bands at 92 k-points) to 2.9 min (bands at 160 k-points) on 16 vCPUs (AMD EPYC), summing to 15 min.", "BoltzTraP2, band interpolation and Boltzmann transport (26 atoms, 18 bands, 183 irreducible k-points): 7 s on 4 vCPUs (AMD EPYC).", "Together these used 3.9 vCPU-hours."]}}